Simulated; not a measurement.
{"formula": "Y2W3O12", "space_group": "Pbcn", "property": "point defect", "of": {"defect": "Nb on W's site", "site": ["W", "8d", 0.143, 0.1085, 0.3844]}, "method": {"name": "HSE06 supercell at one k-point, with the atoms held where r²SCAN left them after a search in PBEsol, and corrected for its size", "program": "VASP 6.6.1, with our DFT code for the band gap and the permittivities, and pydefect 0.10.1 for the correction", "known_error": "Only two deep acceptors' levels were checked, which were 0.06 and 0.13 eV deeper than measured."}, "notes": ["The remaining notes are on the crystal's structure and ground state.", "A real form can lie above another if it is made at high pressure or temperature. DFT can also misrank two forms, as r²SCAN puts rutile above anatase, and hcp Co above bcc.", "In a wide-gap oxide of Ti, V, Nb, Ta, Mo or W, the gap in r²SCAN is typically 0 to 15% below the measured edge of absorption, by our tests."], "caution": "Some of these results are doubtful; see the notes after them.", "values": {"stable_charges": null, "transition_levels": null}, "structure": {"cell": {"a": 14.05, "b": 10.05, "c": 10.158}, "sites": [["Y", "8d", 0.1179, 0.2508, 0.032], ["W", "4c", 0, 0.5256, 0.25], ["W", "8d", 0.143, 0.1085, 0.3844], ["O", "8d", 0.0329, 0.1802, 0.431], ["O", "8d", 0.0616, 0.3727, 0.8646], ["O", "8d", 0.0831, 0.4232, 0.1662], ["O", "8d", 0.139, 0.0658, 0.9121], ["O", "8d", 0.1627, 0.1394, 0.2145], ["O", "8d", 0.236, 0.18, 0.4794]], "relaxed_in": "r²SCAN", "starting_structure": "a calculated one from the Materials Project"}, "ground_state": {"method": "r²SCAN", "program": "our DFT code", "energy_above_hull_meV_per_atom": 17, "magnetic_order": "none"}, "notes_on_the_results": {"notes": ["Charges from +3 to −1 were calculated, in a supercell of 68 atoms whose images lie 10.1 Å apart. There, at one mean-value k-point, away from Γ, VASP relaxed 21 defect structures with PBEsol, and then, with r²SCAN, the best at each charge that the defect held. A relaxation stops, often at its first step in the second functional, once it is predicted to gain under 4 meV more in the first or 8 meV in the second, and that gain is counted. One that runs out of steps may have up to 50 meV left. The size correction (after Kumagai and Oba) uses a static permittivity of 5.9 to 6.3 by axis. Of two sites it is on the one that is lowest at a charge of −1, by 0.06 eV in PBEsol. Its other charges were started only there, and on another site its levels may differ.", "VASP then ran HSE06 on five of the defect's structures and on the perfect cell, with the atoms held. Those are the states that were stable in r²SCAN or might become so, and the hybrid hasn't tested any other charge. The valence-band top is the perfect cell's highest level, moved by r²SCAN's step from its k-point to the true top, and the gap of 6.2 eV is HSE06's by our DFT code. These values leave out spin–orbit coupling, which narrows the ground state's gap by 0.02 eV.", "Its levels in HSE06 aren't settled, since not every run finished soundly.", "Counting from the valence-band top, the study from r²SCAN's energies, in the same gap, has (+2/+1) at 1.02 eV; (+1/−1) at 1.61 eV.", "These further numbers aren't settled. By HSE06's own states, at +2, +1, 0 and −1, (+2/+1) lies 1.05 eV above the valence-band top, and (+1/−1) lies 1.67 eV above the valence-band top.", "The remaining notes are on the crystal's structure and ground state.", "The crystal lies 17 meV per atom above another structure of this formula, one built by analogy in space group C2/c."]}, "run_times": {"this_property": ["Our DFT code, r²SCAN single point (68 atoms, 8 k-points): 15 s on 16 vCPUs (AMD EPYC).", "Our DFT code, HSE06 single point with band energies (68 atoms, 4 k-points, bands at 3 k-points): 12 min on 32 vCPUs (AMD EPYC).", "Our DFT code, r²SCAN single point with band energies (68 atoms, 18 k-points, bands at 4 k-points): 21 s on 16 vCPUs (AMD EPYC).", "Our DFT code, r²SCAN DFPT Γ-point phonons, permittivity and Born charges with their ground state (68 atoms, 8 k-points, further k-points of its own for the field's response): 7.8 min on 16 vCPUs (AMD EPYC).", "pydefect, finite-size charge corrections, 25 runs: 2 to 4 s each on 4 vCPUs, summing to 71 s.", "Its runs, timed or not, include those on the perfect crystal, and the semilocal search for the defect's structures."]}}